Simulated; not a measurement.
{"formula": "Ca2(O2)Cl3", "space_group": "C2/m", "property": "band gap", "method": {"name": "HSE06, without phonons or spin–orbit coupling", "program": "dft", "known_error": "We have no test on such magnets, and in our tests on 44 magnetic insulators of 3d metals HSE06 missed the measured gap by 0.7 eV on average."}, "notes": ["Whether the gap is direct is judged in the zone of the magnetic cell, which is twice as large as the crystal's primitive cell and folds its bands.", "The remaining notes are on the crystal's structure and ground state.", "r²SCAN can choose the wrong magnetic order, or give one to a crystal that really has none."], "structure": {"cell": {"a": 12.357, "b": 4.091, "c": 6.174, "beta": 98.79}, "sites": [["Ca", "4i", 0.3793, 0, 0.6913], ["O", "4g", 0, 0.3364, 0], ["Cl", "2c", 0, 0, 0.5], ["Cl", "4i", 0.2613, 0, 0.2611]], "relaxed_in": "r²SCAN", "starting_structure": "a calculated one from the Alexandria database"}, "values": {"band_gap_eV": 3.6, "gap_type": "indirect", "least_direct_gap_eV": 3.68, "sizes_of_the_largest_moments_within_atomic_spheres_μB": {"O": 0.33}}, "ground_state": {"method": "r²SCAN", "program": "dft", "energy_above_hull_meV_per_atom": 71, "band_gap_eV": 1.87, "magnetic_order": "antiferromagnetic"}, "run_times": {"this_property": ["HSE06 single point with band energies (14 atoms, 24 k-points, bands at 6 k-points, spin-polarised): 39 s on 16 vCPUs (Intel Xeon)."]}}